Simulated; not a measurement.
{"formula": "NaErO2", "space_group": "C2/c", "property": "point defect", "of": {"defect": "Zr on Er's site", "site": ["Er", "4e", 0, 0.3067, 0.25]}, "method": {"name": "HSE06 supercell at one k-point, with the atoms held where r²SCAN left them after a search in PBEsol, and corrected for its size", "program": "VASP 6.6.1, with our DFT code for the band gap and the permittivities, and pydefect 0.10.1 for the correction"}, "notes": ["Where Zr has a partly filled d or f shell, its levels are less sure, since its structures and spins come from semilocal functionals, and a hybrid too can misplace such a shell.", "Only the nearest neighbours are listed, so longer bonds may be left out.", "The remaining notes are on the crystal's structure and ground state.", "Er is calculated as trivalent, with its 4f electrons held in the core, so their moment and levels are left out. Its PAW file is pslibrary's, regenerated with an added f projector that was set by agreement with VASP.", "The gap in r²SCAN is usually too narrow, but the 4f levels that are left out, above all Pr's and Tb's, can really lie inside a wide gap, and make the real one narrower still."], "caution": "Some of these results are doubtful; see the notes after them.", "structure": {"cell": {"a": 6.565, "b": 13.037, "c": 5.847, "beta": 122.92}, "sites": [["Na", "4e", 0, 0.0557, 0.25], ["Na", "4e", 0, 0.8198, 0.25], ["Er", "4e", 0, 0.3067, 0.25], ["Er", "4e", 0, 0.5672, 0.25], ["O", "8f", 0.2056, 0.4365, 0.2082], ["O", "8f", 0.2296, 0.3119, 0.7099]], "relaxed_in": "r²SCAN", "starting_structure": "a measured one from the Crystallography Open Database"}, "values": {"host_band_gap_eV": 5.87, "stable_charges": [1, 0], "further_charges_may_be_stable": true, "transition_levels": [{"charges": "+1/0", "above_valence_band_eV": null, "below_conduction_band_eV": null}]}, "ground_state": {"method": "r²SCAN", "program": "our DFT code", "energy_above_hull_meV_per_atom": 0, "magnetic_order_without_4f_moments": "none"}, "notes_on_the_results": {"notes": ["Charges from +1 to −3 were calculated, in a supercell of 64 atoms whose images lie 9.8 Å apart. There, at one mean-value k-point, away from Γ, VASP relaxed 22 defect structures with PBEsol, and then, with r²SCAN, the best at each charge that the defect held. A relaxation stops, often at its first step in the second functional, once it is predicted to gain under 4 meV more in the first or 8 meV in the second, and that gain is counted. One that runs out of steps may have up to 50 meV left. The size correction (after Kumagai and Oba) uses a static permittivity of 10.8 to 19.1 by axis. Of two sites it is on the one that is lowest at a charge of +1, by 0.09 eV in PBEsol. Its other charges were started only there, and on another site its levels may differ.", "VASP then ran HSE06 on two of the defect's structures and on the perfect cell, with the atoms held. Those are the states that were stable in r²SCAN or might become so, with any other spin that lay lowest in PBEsol but that neither of the two could hold, and the hybrid hasn't tested any other charge. The valence-band top is the perfect cell's highest level, moved by r²SCAN's step from its k-point to the true top, and the gap of 5.9 eV is HSE06's by our DFT code. The 4f electrons of Er are held in the core, so any band edge, level or trapping that they would bring is left out.", "As the Fermi level rises through the gap, the defect's charge goes from +1 to 0. (+1/0) isn't settled: at a charge of 0, the study in r²SCAN, with self-interaction taken out, traps its electron, and the hybrid binds it less than that study does, and by under 0.6 eV if at all, on a structure from that study. It isn't known whether the defect can turn negative.", "Counting from the valence-band top, the study from r²SCAN's energies, in the same gap, has (+1/0) at 4.54 eV. That study's energy at a charge of 0 isn't plain r²SCAN's, whose self-interaction tends to spread a carrier. The trapped electron's energy is taken from its orbital, as calculated in the same structure without that carrier. Not all of that study's levels are settled.", "At a charge of +1, it has 6 O at 2.15 Å, where Er had 6 O at 2.26 Å.", "With self-interaction taken out, the study in r²SCAN traps an electron 1.34 eV from the conduction-band bottom, at a charge of 0. Methods can differ by half an eV or more on such a carrier, even on one structure.", "These further numbers aren't settled. A state at a charge of 0 isn't counted, since a carrier is bound less than in r²SCAN with its self-interaction taken out. If it is counted, then by HSE06's own states, at +1 and 0, (+1/0) lies 0.50 eV below the conduction-band bottom.", "No starting structure put a second electron into the first one's distortion, so a state with two may lie lower than any here, which would deepen its level or add one.", "HSE06 often makes so wide a gap too narrow, by a few tenths of an eV or, in the widest, by over 2 eV, so levels may lie further from one edge or both than is given, and one just inside the true gap may be missed."], "on_the_method": {"known_error": "Twenty donors' levels were 0.13 eV from measured ones on average, but the eight deeper than 0.1 eV were 0.3 off and the worst 1.2."}}, "run_times": {"this_property": ["Our DFT code, r²SCAN single point (16 atoms, 48 k-points): 14 s on 4 vCPUs (AMD EPYC).", "Our DFT code, HSE06 single point with band energies (16 atoms, 36 k-points, bands at 2 k-points): 74 s on 16 vCPUs (AMD EPYC).", "Our DFT code, r²SCAN single point with band energies (16 atoms, 90 k-points, bands at 4 k-points): 19 s on 4 vCPUs (AMD EPYC).", "Our DFT code, r²SCAN DFPT Γ-point phonons, permittivity and Born charges with their ground state (16 atoms, 48 k-points, 576-point k-mesh for the field's response in a reduced basis): 6.7 min on 16 vCPUs (AMD EPYC).", "pydefect, finite-size charge corrections, 30 runs: 2 to 3 s each on 4 vCPUs, summing to 66 s.", "Its runs, timed or not, include those on the perfect crystal, and the semilocal search for the defect's structures."]}}